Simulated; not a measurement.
{"series": "decomposition of an adsorbed fragment, as the face changes (reaction: PH₂* → PH* + H*; crystal: Si; cover of the other sites: none; other atom's group: H)", "what_changes": "the face", "about": "These values are gathered from the members' own records, and the series may have further members that aren't given here. A pair of members is compared in the methods that have both. The methods disagree on it if two put it in opposite orders, each by more than any stated margin, and it's otherwise too close to tell if one is within that margin. Signs are counted likewise. A percentage is null where the mean size is within the margin. Agreement between methods doesn't show that they're right.", "quantities": [{"quantity": "the barrier from the lowest earlier minimum on the surface to the saddle, in eV", "methods_and_checks": ["Plane-wave PAW DFT on slabs in the DFT code, with no zero-point terms. A learned potential proposed the structures, r²SCAN+rVV10 converged them, and any other method is a single point on those. This sort of step missed our check against measurements. Against a barrier that we estimated from the measured lifetime of SiH₃ on Si(001) and an assumed prefactor, with zero-point terms added and the lowest of our mechanisms, r²SCAN+rVV10 was 0.34 eV too low (36% of its size). On the same structures the error was 0.34 eV (37%) in HSE06-D3(BJ), 0.53 eV (56%) in rev-vdW-DF2, 0.40 eV (43%) in RPBE. RPBE has no dispersion term, so can put a state that dispersion binds, as it does a large adsorbed molecule, far too high. The methods' agreement is therefore also counted without it."], "members": [{"member": "(001)-2×1 with rebonded SB steps, at two neighbouring rebonded atoms at a step's foot (Si–PH₂ and Si–H)", "note": "Its own record lists a doubt. In one of its states a bare dimer is flat, and the methods disagree on what that costs.", "r²SCAN+rVV10": 1.16, "HSE06-D3(BJ)": 1.33, "rev-vdW-DF2": 1.09, "RPBE": 1.22}, {"member": "(001)-2×1, at the two atoms of one dimer (Si–PH₂ and Si–H)", "note": "Its own record lists a doubt. In one of its states a bare dimer is flat, and the methods disagree on what that costs.", "r²SCAN+rVV10": 0.95, "HSE06-D3(BJ)": 1.16, "rev-vdW-DF2": 1.2, "RPBE": 1.26}], "agreement": {"margin": 0.03, "all methods but RPBE": {"on_each_member's_sign": {"agree": 2, "disagree": 0}, "on_each_pair's_order": {"agree": 0, "disagree": 1}}, "all methods": {"on_each_member's_sign": {"agree": 2, "disagree": 0}, "on_each_pair's_order": {"agree": 0, "disagree": 1}}, "HSE06-D3(BJ) against r²SCAN+rVV10": {"on_each_member's_sign": {"agree": 2, "disagree": 0}, "on_each_pair's_order": {"agree": 1, "disagree": 0}, "mean_difference": 0.19, "mean_absolute_difference_as_percent_of_the_mean_size": 18.0, "mean_absolute_difference_in_changes_between_members_as_percent_of_their_mean_size": 19.0}, "rev-vdW-DF2 against r²SCAN+rVV10": {"on_each_member's_sign": {"agree": 2, "disagree": 0}, "on_each_pair's_order": {"agree": 0, "disagree": 1}, "mean_difference": 0.09, "mean_absolute_difference_as_percent_of_the_mean_size": 15.2, "mean_absolute_difference_in_changes_between_members_as_percent_of_their_mean_size": 152.4}, "RPBE against r²SCAN+rVV10": {"on_each_member's_sign": {"agree": 2, "disagree": 0}, "on_each_pair's_order": {"agree": 0, "disagree": 1}, "mean_difference": 0.185, "mean_absolute_difference_as_percent_of_the_mean_size": 17.5, "mean_absolute_difference_in_changes_between_members_as_percent_of_their_mean_size": 119.0}}}, {"quantity": "the largest rise on the whole way from the reactants to the products, any desorption included, in eV", "methods_and_checks": ["Plane-wave PAW DFT on slabs in the DFT code, with no zero-point terms. A learned potential proposed the structures, r²SCAN+rVV10 converged them, and any other method is a single point on those. This sort of step missed our check against measurements. Against a barrier that we estimated from the measured lifetime of SiH₃ on Si(001) and an assumed prefactor, with zero-point terms added and the lowest of our mechanisms, r²SCAN+rVV10 was 0.34 eV too low (36% of its size). On the same structures the error was 0.34 eV (37%) in HSE06-D3(BJ), 0.53 eV (56%) in rev-vdW-DF2, 0.40 eV (43%) in RPBE. RPBE has no dispersion term, so can put a state that dispersion binds, as it does a large adsorbed molecule, far too high. The methods' agreement is therefore also counted without it."], "members": [{"member": "(001)-2×1 with rebonded SB steps, at two neighbouring rebonded atoms at a step's foot (Si–PH₂ and Si–H)", "note": "Its own record lists a doubt. In one of its states a bare dimer is flat, and the methods disagree on what that costs.", "r²SCAN+rVV10": 1.16, "HSE06-D3(BJ)": 1.33, "rev-vdW-DF2": 1.09, "RPBE": 1.22}, {"member": "(001)-2×1, at the two atoms of one dimer (Si–PH₂ and Si–H)", "note": "Its own record lists a doubt. In one of its states a bare dimer is flat, and the methods disagree on what that costs.", "r²SCAN+rVV10": 0.95, "HSE06-D3(BJ)": 1.16, "rev-vdW-DF2": 1.2, "RPBE": 1.26}], "agreement": {"margin": 0.03, "all methods but RPBE": {"on_each_member's_sign": {"agree": 2, "disagree": 0}, "on_each_pair's_order": {"agree": 0, "disagree": 1}}, "all methods": {"on_each_member's_sign": {"agree": 2, "disagree": 0}, "on_each_pair's_order": {"agree": 0, "disagree": 1}}, "HSE06-D3(BJ) against r²SCAN+rVV10": {"on_each_member's_sign": {"agree": 2, "disagree": 0}, "on_each_pair's_order": {"agree": 1, "disagree": 0}, "mean_difference": 0.19, "mean_absolute_difference_as_percent_of_the_mean_size": 18.0, "mean_absolute_difference_in_changes_between_members_as_percent_of_their_mean_size": 19.0}, "rev-vdW-DF2 against r²SCAN+rVV10": {"on_each_member's_sign": {"agree": 2, "disagree": 0}, "on_each_pair's_order": {"agree": 0, "disagree": 1}, "mean_difference": 0.09, "mean_absolute_difference_as_percent_of_the_mean_size": 15.2, "mean_absolute_difference_in_changes_between_members_as_percent_of_their_mean_size": 152.4}, "RPBE against r²SCAN+rVV10": {"on_each_member's_sign": {"agree": 2, "disagree": 0}, "on_each_pair's_order": {"agree": 0, "disagree": 1}, "mean_difference": 0.185, "mean_absolute_difference_as_percent_of_the_mean_size": 17.5, "mean_absolute_difference_in_changes_between_members_as_percent_of_their_mean_size": 119.0}}}, {"quantity": "the reaction energy, in eV", "methods_and_checks": ["Plane-wave PAW DFT on slabs in the DFT code, with no zero-point terms. A learned potential proposed the structures, r²SCAN+rVV10 converged them, and any other method is a single point on those. This sort of step missed our check against measurements. Against a barrier that we estimated from the measured lifetime of SiH₃ on Si(001) and an assumed prefactor, with zero-point terms added and the lowest of our mechanisms, r²SCAN+rVV10 was 0.34 eV too low (36% of its size). On the same structures the error was 0.34 eV (37%) in HSE06-D3(BJ), 0.53 eV (56%) in rev-vdW-DF2, 0.40 eV (43%) in RPBE. RPBE has no dispersion term, so can put a state that dispersion binds, as it does a large adsorbed molecule, far too high. The methods' agreement is therefore also counted without it."], "members": [{"member": "(001)-2×1 with rebonded SB steps, at two neighbouring rebonded atoms at a step's foot (Si–PH₂ and Si–H)", "note": "Its own record lists a doubt. In one of its states a bare dimer is flat, and the methods disagree on what that costs. The program warned of one of its states in rev-vdW-DF2 and RPBE.", "r²SCAN+rVV10": -0.84, "HSE06-D3(BJ)": -0.84, "rev-vdW-DF2": -0.66, "RPBE": -0.51}, {"member": "(001)-2×1, at the two atoms of one dimer (Si–PH₂ and Si–H)", "note": "Its own record lists a doubt. In one of its states a bare dimer is flat, and the methods disagree on what that costs.", "r²SCAN+rVV10": -0.64, "HSE06-D3(BJ)": -0.54, "rev-vdW-DF2": -0.54, "RPBE": -0.48}], "agreement": {"margin": 0.03, "all methods but RPBE": {"on_each_member's_sign": {"agree": 2, "disagree": 0}, "on_each_pair's_order": {"agree": 1, "disagree": 0}}, "all methods": {"on_each_member's_sign": {"agree": 2, "disagree": 0}, "on_each_pair's_order": {"agree": 0, "disagree": 0, "too_close_to_tell": 1}}, "HSE06-D3(BJ) against r²SCAN+rVV10": {"on_each_member's_sign": {"agree": 2, "disagree": 0}, "on_each_pair's_order": {"agree": 1, "disagree": 0}, "mean_difference": 0.05, "mean_absolute_difference_as_percent_of_the_mean_size": 6.8, "mean_absolute_difference_in_changes_between_members_as_percent_of_their_mean_size": 50.0}, "rev-vdW-DF2 against r²SCAN+rVV10": {"on_each_member's_sign": {"agree": 2, "disagree": 0}, "on_each_pair's_order": {"agree": 1, "disagree": 0}, "mean_difference": 0.14, "mean_absolute_difference_as_percent_of_the_mean_size": 18.9, "mean_absolute_difference_in_changes_between_members_as_percent_of_their_mean_size": 40.0}, "RPBE against r²SCAN+rVV10": {"on_each_member's_sign": {"agree": 2, "disagree": 0}, "on_each_pair's_order": {"agree": 0, "disagree": 0, "too_close_to_tell": 1}, "mean_difference": 0.245, "mean_absolute_difference_as_percent_of_the_mean_size": 33.1, "mean_absolute_difference_in_changes_between_members_as_percent_of_their_mean_size": 85.0}}}]}